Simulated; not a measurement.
{"formula": "CaTa4O11", "space_group": "P6_322", "property": "dielectric response", "method": {"name": "r²SCAN perturbation theory, at 0 K", "program": "dft", "known_error": "In our tests against measurements, in r²SCAN, electronic permittivities under 5, in transition metals' compounds, were typically 10% off (4 crystals), and static ones from 20 to 40 were 16% off (20, mostly measured at room temperature)."}, "notes": ["The indices and the reflectance, at normal incidence, hold well below the gap and above the vibrations, and the polarisability is by Clausius and Mossotti's relation. A single permittivity is a mean over directions, and the single index and the reflectance follow from the mean electronic permittivity. The principal indices are listed lowest first, and the birefringence is their spread.", "Tensors have x along a and y in the plane of a and b, and a Born tensor is that of the atom at its site's listed position, with a row for each direction of the field. An element's sites are numbered in the structure's order.", "The listed frequencies are harmonic, at Γ and transverse, with each degenerate set given once. Stability away from Γ wasn't calculated.", "The static permittivity is for a cell that keeps its shape, so it leaves out any part from a piezoelectric strain.", "The values leave out spin–orbit coupling.", "The remaining notes are on the crystal's structure and ground state.", "In a wide-gap oxide of Ti, V, Nb, Ta, Mo or W, the gap in r²SCAN is typically 0 to 15% below the measured edge of absorption, by our tests.", "With spin–orbit coupling a gap in r²SCAN is usually too narrow, so it needn't be nearer the real one than the gap without."], "values": {"static_permittivity": 37.7, "electronic_permittivity": 4.74, "ionic_permittivity": 32.9, "refractive_index": 2.18, "principal_refractive_indices": [2.158, 2.158, 2.215], "birefringence": 0.057, "reflectance_below_the_gap": 0.137, "electronic_polarisability_Å3_per_formula_unit": 27.3, "static_permittivity_tensor": [[31.6, 0, 0], [0, 31.6, 0], [0, 0, 49.8]], "electronic_permittivity_tensor": [[4.66, 0, 0], [0, 4.66, 0], [0, 0, 4.91]], "born_charges_e": [{"site": "Ca", "mean": 2.52, "tensor": [[2.39, 0, 0], [0, 2.39, 0], [0, 0, 2.79]]}, {"site": "Ta1", "mean": 7.52, "tensor": [[6.27, 0, 0], [0, 6.27, 0], [0, 0, 10.02]]}, {"site": "Ta2", "mean": 7.08, "tensor": [[6.76, 0, 0], [0, 7.66, 1.53], [0, 0.54, 6.84]]}, {"site": "O1", "mean": -2.74, "tensor": [[-3.36, -0.13, 0], [0.13, -3.36, 0], [0, 0, -1.48]]}, {"site": "O2", "mean": -2.87, "tensor": [[-2.18, 0, 0], [0, -5.47, 0.09], [0, -0.08, -0.98]]}, {"site": "O3", "mean": -2.87, "tensor": [[-2.03, -0.84, -0.82], [-0.85, -2.0, -1.5], [-0.76, -1.53, -4.57]]}], "infrared_active_frequencies_cm-1": [99, 116, 120, 172, 173, 191, 205, 223, 246, 276, 316, 338, 341, 346, 390, 393, 407, 502, 530, 582, 639, 643, 673, 887], "permittivity_that_each_adds": [0.02, 6.37, 3.98, 6.23, 1.64, 0.13, 0.85, 2.52, 0.12, 4.07, 0.0, 0.34, 2.32, 0.04, 0.33, 0.01, 1.7, 0.8, 0.8, 0.5, 0.0, 0.09, 0.0, 0.05], "other_optical_frequencies_cm-1": [63, 104, 135, 135, 148, 162, 173, 176, 198, 210, 216, 221, 228, 235, 236, 245, 309, 317, 330, 330, 347, 379, 411, 416, 465, 472, 479, 501, 536, 536, 545, 640, 648, 692, 838, 891, 895, 904], "highest_polar_longitudinal_frequency_cm-1": 908}, "measured": ["Measured: static permittivity 52.3 (along c, LCR meter).", "Measured: static permittivity 30 (in the basal plane, LCR meter)."], "structure": {"cell": {"a": 6.221, "c": 12.287}, "sites": [["Ca", "2c", "1/3", "2/3", 0.25], ["Ta", "2d", "1/3", "2/3", 0.75], ["Ta", "6g", 0.6415, 0, 0], ["O", "4f", "1/3", "2/3", 0.034], ["O", "6g", 0.2457, 0, 0], ["O", "12i", 0.0545, 0.4343, 0.6557]], "relaxed_in": "r²SCAN", "starting_structure": "a measured one from the Crystallography Open Database"}, "ground_state": {"method": "r²SCAN", "program": "dft", "energy_above_hull_meV_per_atom": 0, "magnetic_order": "none"}, "notes_on_the_results": {"notes": ["Of the 32.9 that the ions add to the mean permittivity, 6.37 comes from the vibration at 116 cm⁻¹ (kinetic energy 59% Ta, 23% Ca and 18% O), 6.23 from that at 172 cm⁻¹ (47% Ca, 40% O and 14% Ta) and 4.07 from that at 276 cm⁻¹ (68% O and 31% Ta). The polar vibrations' mean frequency, weighted by what each adds and taken over inverse squares, is 167 cm⁻¹.", "The lowest optical vibration's kinetic energy is 90% Ta, and the highest one's 100% O."]}, "run_times": {"this_property": ["r²SCAN DFPT Γ-point phonons, permittivity and Born charges with their ground state (32 atoms, 32 k-points, 32-point k-mesh for the field's response in a reduced basis): 2.0 min on one H100 GPU."]}}